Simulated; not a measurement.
{"formula": "Na5AlO4", "space_group": "Pmmn", "property": "effective masses", "method": {"name": "r²SCAN without spin–orbit coupling or phonons, as the bare bands' conductivity masses, averaged over each edge's carriers at 300 K", "program": "The DFT code and BoltzTraP2 26.3.1", "known_error": "We have no test on bands as narrow as its holes', whose masses depend strongly on the functional, and whose real carriers often hop as small polarons, while in our tests the electrons' masses of 12 semiconductors were 8% off HSE06's."}, "notes": ["A carrier's mass is the harmonic mean over directions.", "The distance to the next band is the least at one k-point, among the states within 0.1 eV of the edge.", "The remaining notes are on the crystal's structure and ground state.", "The gap in r²SCAN is typically 20 to 30% too narrow, by our tests."], "caution": "The crystal's structure or ground state is in some doubt; see the notes after the results.", "values": {"electron_mass_mₑ": 0.43, "electron_masses_by_direction_mₑ": {"along b": 0.41, "along a": 0.44, "along c": 0.44}, "electron_density_of_states_mass_mₑ": 0.42, "effective_density_of_conduction_states_at_300_K_per_cm3": 6.9e+18, "conduction_bottom_at": "Γ", "distance_to_the_next_conduction_band_eV": 2.49, "hole_mass_mₑ": 7.6, "hole_masses_by_direction_mₑ": {"along a": 5.1, "along c": 9.4, "along b": 11}, "hole_density_of_states_mass_mₑ": 7.6, "effective_density_of_valence_states_at_300_K_per_cm3": 5.2e+20, "valence_top_at": "Γ", "distance_to_the_next_valence_band_eV": 0.0}, "structure": {"origin_choice": 2, "cell": {"a": 7.01, "b": 7.218, "c": 5.36}, "sites": [["Na", "2a", 0.25, 0.25, 0.178], ["Na", "8g", 0.0127, 0.5582, 0.2595], ["Al", "2b", 0.25, 0.75, 0.7827], ["O", "4e", 0.25, 0.5409, 0.9663], ["O", "4f", 0.5349, 0.25, 0.3983]], "relaxed_in": "r²SCAN", "starting_structure": "a calculated one from the Open Quantum Materials Database"}, "ground_state": {"method": "r²SCAN", "program": "dft", "energy_above_hull_meV_per_atom": 7, "magnetic_order": "none"}, "notes_on_the_results": {"notes": ["The remaining notes are on the crystal's structure and ground state.", "The crystal lies 7 meV per atom above another structure of this formula, a measured one (COD 7117899) in space group Pbca."]}, "run_times": {"this_property": ["r²SCAN single point with band energies, 5 runs (20 atoms, 48 k-points): from 7 s (bands at 45 k-points) to 26 s (bands at 320 k-points) on 16 vCPUs (Intel Xeon), summing to 78 s.", "r²SCAN single point with band energies (20 atoms, 48 k-points, bands at 14 k-points): 14 s on 4 vCPUs (Intel Xeon).", "BoltzTraP2, band interpolation and Boltzmann transport (20 atoms, 8 bands, 294 irreducible k-points): 20 s on 4 vCPUs (Intel Xeon).", "Together these used 23 vCPU-minutes."]}}